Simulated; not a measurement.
{"formula": "Rb4RuH6", "space_group": "R-3c", "property": "refractive index and optical absorption", "method": {"name": "r²SCAN by independent particles, moved to HSE06's gap, without excitons, local fields, phonons or spin–orbit coupling", "program": "dft"}, "notes": ["The onsets share the error of HSE06's gap. In our tests on 13 compounds of Ru, Rh or Os without moments, to which it gave under 2.3 eV, HSE06's gap was always wider than the measured one, by 0.35 eV on average."], "caution": "Some of these results are doubtful; see the notes after them.", "structure": {"cell": {"a": 10.548, "c": 13.595}, "sites": [["Rb", "6a", 0, 0, 0.25], ["Rb", "18e", 0.3664, 0, 0.25], ["Ru", "6b", 0, 0, 0], ["H", "36f", 0.0147, 0.1442, 0.4254]], "relaxed_in": "r²SCAN", "starting_structure": "a guess, made by putting other elements into another crystal's structure, and relaxing or resizing it with learned potentials"}, "values": {"refractive_index_at_long_wavelengths": 1.83, "electronic_permittivity": 3.34, "refractive_index_at_589_nm": 1.94, "refractive_index_at_589_nm_by_polarisation": {"across c": 1.95, "along c": 1.94}, "birefringence_at_long_wavelengths": 0.008, "birefringence_at_589_nm": 0.011, "abbe_number": null, "onset_of_direct_absorption_at_1_per_μm_eV": 2.34, "onset_above_band_gap_eV": 0.68, "onset_of_direct_absorption_at_10_per_μm_eV": 4.25, "direct_absorption_at_589_nm_per_μm": 0.35, "efficiency_of_an_ideal_solar_cell_0.5_μm_thick_by_direct_absorption_percent": 12.4}, "ground_state": {"method": "r²SCAN", "program": "dft", "energy_above_hull_meV_per_atom": 40, "magnetic_order": "none"}, "notes_on_the_results": {"notes": ["The shift to HSE06's gap, of 0.95 eV, is probably set by d or f levels. It would then be false for the other transitions, and this spectrum far from the real one.", "Every transition is moved up by 0.95 eV, which makes the least direct gap 1.66 eV, as in HSE06. That is also its band gap.", "The transition across r²SCAN's least direct gap, at Γ, is forbidden or nearly so: its Kane energy 2|p|²/m is under 0.01 eV. The first transition at that point whose mean Kane energy is 1 eV or more lies 2.24 eV higher.", "Direct absorption that is under 1 per μm, but can still matter in a thick piece, begins at the least direct gap of 1.66 eV.", "The polarisations' onsets lie close together: their spread, from where one reaches 1 per μm to where all do, is 0.04 eV.", "Up to 9 eV, the mean ε₂, smoothed by 0.1 eV, has peaks of 0.82 at 3.3 eV and 4.9 at 5.8 eV.", "Light of 589 nm lies above the direct gap, so the index there is the real part of a complex one, which we haven't tested and which can change fast with the wavelength. The mean index rises by 0.1054 from 656 to 486 nm, for an Abbe number of 9.0, which doesn't count, since the crystal absorbs at or near those wavelengths.", "Sunlight (AM1.5G) offers 23.6 mA/cm² above the band gap of 1.66 eV, of which a film 500 nm thick on a mirror, with no reflection at its front, absorbs 10.0. With only the radiative loss of a perfect absorber with that gap, a film's efficiency would be 12.4%. That is as uncertain as the absorption near the edge.", "The shift exceeds the gap that it corrects, so the strength of the absorption near the edge is uncertain.", "The remaining notes are on the crystal's structure and ground state.", "At its size, the gap in r²SCAN is typically 20 to 40% too narrow, by our tests, and can be under half the real one."], "on_the_method": {"known_error": "In our test on pyrite, in which so large a shift was set by d levels, this method put the edge of absorption over 1 eV too high."}}, "run_times": {"this_property": ["HSE06 single point with band energies (22 atoms, 50 k-points, bands at 2 k-points): 20 s on 16 vCPUs (AMD EPYC).", "r²SCAN single point with independent-particle optics (22 atoms, 108 k-points, 152 bands, k·p interpolation between the k-points): 35 s on 4 vCPUs (AMD EPYC).", "r²SCAN single point with independent-particle optics (22 atoms, 108 k-points, 1 k-point for the optics, 41 empty bands): 18 s on 4 vCPUs (AMD EPYC).", "Together these used 8.9 vCPU-minutes."]}}